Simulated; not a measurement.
{"formula": "LaBi3Se6", "space_group": "P2_1/m", "property": "point defect", "of": {"defect": "interstitial Se"}, "method": {"name": "r²SCAN+rVV10 supercell at one k-point, searched from several starting structures in PBEsol, corrected for its size, and set against HSE06's band edges", "program": "VASP 6.6.1, with our DFT code for the band edges and the permittivity, and pydefect 0.10.1 for the correction"}, "notes": ["Charges from 0 to −2 were calculated, in a supercell of 60 atoms whose images lie 12.1 Å apart. There, at one mean-value k-point, away from Γ, VASP relaxed nine defect structures with PBEsol, and then, with r²SCAN+rVV10, the best at each charge that the defect held. A relaxation stops, often at its first step in the second functional, once it is predicted to gain under 4 meV more in the first or 8 meV in the second, and that gain is counted. One that runs out of steps may have up to 50 meV left. The size correction (after Kumagai and Oba) uses a static permittivity of 24 to 43 by axis.", "Each charge's spin was chosen at a k-point that splits degenerate levels, and in PBEsol unless another came close there, so a higher one may be the true one. Only its likeliest places were calculated, so a lower one may have been missed. Only the nearest neighbours are listed, so longer bonds may be left out.", "The remaining notes are on the crystal's structure and ground state.", "Without spin–orbit coupling, the gap in r²SCAN+rVV10 of a compound of Pb, Bi or Po can be far wider than the real one, as it is in PbTe and Bi₂Te₃.", "With spin–orbit coupling a gap in r²SCAN+rVV10 is usually too narrow, so it needn't be nearer the real one than the gap without."], "caution": "Some of these results are doubtful; see the notes after them.", "structure": {"cell": {"a": 12.213, "b": 4.164, "c": 12.117, "beta": 108.36}, "sites": [["La", "2e", 0.1918, 0.25, 0.0419], ["Bi", "2e", 0.3385, 0.25, 0.4434], ["Bi", "2e", 0.5978, 0.25, 0.1505], ["Bi", "2e", 0.9711, 0.25, 0.6905], ["Se", "2e", 0.1193, 0.25, 0.4758], ["Se", "2e", 0.2439, 0.25, 0.8015], ["Se", "2e", 0.5723, 0.25, 0.3958], ["Se", "2e", 0.6065, 0.25, 0.9229], ["Se", "2e", 0.7701, 0.25, 0.7508], ["Se", "2e", 0.9669, 0.25, 0.1111]], "relaxed_in": "r²SCAN+rVV10", "starting_structure": "a calculated one from the Alexandria database"}, "values": {"host_band_gap_eV": 1.57, "stable_charges": [0, -2], "further_charges_may_be_stable": true, "transition_levels": [{"charges": "0/-2", "above_valence_band_eV": 1.17, "below_conduction_band_eV": 0.4}], "formation_energy_with_fermi_level_at_valence_band_top_eV": {"0": 1.53, "-1": 3.12, "-2": 3.87}, "formation_energy_with_fermi_level_in_mid_gap_eV": 1.53, "growth_for_these_energies": {"favours_the_defect": "most", "chemical_potentials_from_elements_at_0_K_eV": {"Se": -0.52}, "in_equilibrium_with": ["solid La₂Se₃ (structure by analogy)", "solid La₁₀Se₁₉ from the Materials Project"]}, "opposite_growth": {"chemical_potentials_from_elements_at_0_K_eV": {"Se": -0.73}, "in_equilibrium_with": ["elemental Bi", "solid Bi₂Se₃ from the Materials Project"], "adds_to_formation_energy_eV": 0.22}, "capture_of_a_carrier": {"charge_before": -1, "captures": "electron", "zero_phonon_line_eV": 0.82, "relaxation_energy_eV": 0.4, "mean_phonon_energy_meV": 13, "huang_rhys_factor": 30.9, "classical_barrier_to_nonradiative_capture_eV": 0.11, "emission_peak_if_radiative_eV": 0.42, "emission_width_at_300_K_eV": 0.34}}, "ground_state": {"method": "r²SCAN+rVV10", "program": "our DFT code", "energy_above_hull_meV_per_atom": 3, "magnetic_order": "none"}, "notes_on_the_results": {"notes": ["Aligned by the mean electrostatic potential, HSE06's valence-band top lies 0.18 eV below r²SCAN+rVV10's, and its conduction-band bottom 0.10 eV above r²SCAN+rVV10's, whose gap is 1.29 eV with the supercell's settings. These values leave out spin–orbit coupling, which narrows the ground state's gap by 0.72 eV. Unless it is said below, a deep level stays put while those edges move, so its depth changes by that edge's shift.", "The level (0/−2) takes more than one electron at once (negative U), and there the charge −1 lies 0.42 eV higher.", "At a charge of −2, it has 3 Bi at 2.77 to 2.90 Å and 5 Se at 3.08 to 3.23 Å. At a charge of 0, it has 1 Se at 2.40 Å and 1 Bi at 2.77 Å, and one Se atom has moved 1.3 Å away from it.", "These energies put the crystal 3 meV per atom above its competing phases of other formulas, which is within the functional's error, so it is taken as level with them, which narrows the chemical potentials' range or fixes them. From its element at 0 K, whatever else that would form, it costs 0.52 eV less.", "At a charge of −1 the defect can capture an electron from the conduction-band bottom, which frees 0.82 eV. The atoms then move, by 4.8 amu^½ Å in mass-weighted distance, and give 0.40 eV to phonons, so the emission peaks at 0.42 eV. Of that relaxation, 0.09 eV is the correction for the cell's size, mostly for the ions' polarisation beyond it. The motion and its forces are only those within the cell. By the forces that set off that motion, the phonons' mean energy is 13 meV, and so the Huang–Rhys factor is 31. That makes the band 0.17 eV wide at half its height in the cold, and 0.34 eV at 300 K. The two states' parabolas cross 0.11 eV up, which is the classical barrier to capture without light. Any error in HSE06's gap passes into these energies. This capture is at the level (−1/−2), 0.75 eV above the valence-band top and 0.82 eV below the conduction-band bottom. That isn't among the levels above, since the state at a charge of −1 misses being stable by 0.42 eV where it comes nearest. In that state, with one unpaired electron and 46% of the atoms' spin on one Se, it has 3 Bi at 2.81 to 3.19 Å and 5 Se at 2.95 to 3.36 Å. Stiff modes rule the phonons' mean energy, so the Huang–Rhys factor is a lower bound. In our tests in GaN, this method's emission peaks were 0.15 to 0.9 eV too low.", "No run was made at a positive charge, since the search stops where PBEsol shows no level of the defect's own for more holes, so such a state isn't ruled out. Not every starting structure settled in the search for a distortion that traps a hole at a charge of −2, so a lower state at a charge of −1 may have been missed.", "The remaining notes are on the crystal's structure and ground state.", "The ground state's band edges weren't searched for again with spin–orbit coupling, so its gap with that may be too wide."], "on_the_method": {"known_error": "This sort of defect wasn't checked systematically, but donors' levels deeper than 0.1 eV were 0.4 eV from measured ones on average, and anion vacancies' 0.6 eV; formation energies were 0.5 eV off for Schottky and Frenkel pairs, nearly all in halides, and a like calculation of neutral oxygen vacancies was 0.8 eV off."}}, "run_times": {"this_property": ["Our DFT code, r²SCAN single point (20 atoms, 18 k-points): 16 s on 4 vCPUs (AMD EPYC).", "Our DFT code, r²SCAN single point (20 atoms, 81 k-points): 19 s on 16 vCPUs (Intel Xeon).", "Our DFT code, r²SCAN single point with band energies, 2 runs (20 atoms, 18 k-points): 16 s (bands at 34 k-points) and 33 s (bands at 67 k-points) on 16 vCPUs (AMD EPYC).", "Our DFT code, r²SCAN single point with band energies, 2 runs (20 atoms): 26 s (18 k-points, bands at 11 k-points) and 33 s (36 k-points, bands at 4 k-points) on 4 vCPUs (AMD EPYC).", "Our DFT code, HSE06 single point with band energies (20 atoms, 36 k-points, bands at 4 k-points): 94 min on 32 vCPUs (AMD EPYC).", "Our DFT code, r²SCAN DFPT Γ-point phonons, permittivity and Born charges with their ground state (20 atoms, 48 k-points, further k-points of its own for the field's response): 6.4 min on 16 vCPUs (AMD EPYC).", "pydefect, finite-size charge corrections, 8 runs: 2 to 3 s each on 4 vCPUs (AMD EPYC), summing to 19 s.", "Its runs, timed or not, include those on the perfect crystal, and any on an element, but not those behind its hull of competing phases."]}}